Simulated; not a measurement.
{"formula": "Be2SnGeAs4", "space_group": "I-4", "property": "orbital make-up of the electronic states", "method": {"name": "r²SCAN, with Löwdin's projections of the states", "program": "our DFT code", "known_error": "In our tests on 61 crystals, our DFT code and VASP agreed within 0.05 eV on a centre and 1 point on a share nine times in ten, but another choice of orbitals often changes a share by 10 to 60% of itself, and typically moves a centre by 0.1 eV, or by 0.3 for an early metal's d and 0.7 for a metal's p."}, "notes": ["Our DFT code projects the states on free atoms' orbitals, made orthogonal by Löwdin's method, and our own script averages over energy, so counts and shares are approximate.", "A shell's centre is the mean energy of the middle 80% of its filled states, over all its element's atoms, and its marks are the means around their 10% and 90% points. Its count includes its share of the bonds, so a formally empty shell has one too.", "Energies are from the valence-band top, and states are counted down to −17 eV. A shell may have gaps between its marks, so its centre is a mean and needn't be a level. Weight in a distant band can pull a mark far out, and the centre too.", "The shares of the highest filled and the lowest empty state are means over any states that are degenerate with them. Those within 0.3 eV can differ, since a flatter band nearby can outweigh that state.", "The rest of the states lies in shells that aren't named, such as most elements' outer s, or in no orbital, as between the atoms.", "These states are calculated without spin–orbit coupling, which would split Sn 5p.", "The remaining notes are on the crystal's structure and ground state.", "With spin–orbit coupling a gap in r²SCAN is usually too narrow, so it needn't be nearer the real one than the gap without."], "structure": {"cell": {"a": 5.509, "c": 11.079}, "sites": [["Be", "2a", 0, 0, 0], ["Be", "2c", 0, 0.5, 0.25], ["Sn", "2b", 0, 0, 0.5], ["Ge", "2d", 0, 0.5, 0.75], ["As", "8g", 0.21, 0.2363, 0.1298]], "relaxed_in": "r²SCAN", "starting_structure": "a calculated one from the Open Quantum Materials Database"}, "values": {"filled_shells": {"Sn 5s": {"electrons_per_atom": 1.3, "centre_eV": -7.87, "lower_mark_eV": -12.2, "upper_mark_eV": -4.7}, "Sn 5p": {"electrons_per_atom": 2.2, "centre_eV": null, "lower_mark_eV": null, "upper_mark_eV": -1.3}, "Ge 4s": {"electrons_per_atom": 1.3, "centre_eV": -9.31, "lower_mark_eV": -12.9, "upper_mark_eV": -6.0}, "Ge 4p": {"electrons_per_atom": 2.4, "centre_eV": null, "lower_mark_eV": null, "upper_mark_eV": -1.8}, "As 4s": {"electrons_per_atom": 1.4, "centre_eV": -11.13, "lower_mark_eV": -12.7, "upper_mark_eV": -6.4}, "As 4p": {"electrons_per_atom": 3.5, "centre_eV": -3.15, "lower_mark_eV": -6.5, "upper_mark_eV": -1.2}}, "shares_within_0.3_eV_of_the_valence_band_top_percent": {"As 4p": 78, "Sn 5p": 6, "Ge 4p": 3, "As 4s": 1, "the rest": 11}, "shares_within_0.3_eV_of_the_conduction_band_bottom_percent": {"As 4p": 46, "Ge 4s": 17, "Sn 5s": 8, "As 4s": 6, "Sn 5p": 5, "Ge 4p": 4, "the rest": 15}, "shares_of_the_highest_filled_state_percent": {"As 4p": 81, "Sn 5p": 5, "Ge 4p": 3, "As 4s": 1, "the rest": 10}, "shares_of_the_lowest_empty_state_percent": {"As 4p": 51, "Ge 4s": 16, "Sn 5s": 15, "Sn 5p": 4, "Ge 4p": 2, "As 4s": 1, "the rest": 11}}, "ground_state": {"method": "r²SCAN", "program": "our DFT code", "energy_above_hull_meV_per_atom": 11, "magnetic_order": "none"}, "notes_on_the_results": {"notes": ["Part of Sn 5p lies far down, among the s bands, which pull its lower mark down to −11.4 eV, and can pull its centre too, which comes out at −4.03 eV, so neither is given as a value.", "Part of Ge 4p lies far down, among the s bands, which pull its lower mark down to −11.4 eV, and can pull its centre too, which comes out at −4.46 eV, so neither is given as a value.", "The remaining notes are on the crystal's structure and ground state.", "At its size, the gap in r²SCAN is typically 20 to 40% too narrow, by our tests, and can be under half the real one."]}, "run_times": {"this_property": ["Our DFT code, r²SCAN single point with density of states (8 atoms, 6×6×6 k-mesh, 11×11×11 k-mesh for the density of states): 21 s on 16 vCPUs (AMD EPYC)."]}}